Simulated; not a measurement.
{"formula": "W2Rh3Pt3", "space_group": "Pm", "property": "orbital make-up of the electronic states", "method": {"name": "r²SCAN, with Löwdin's projections of the states", "program": "our DFT code", "known_error": "In our tests on 61 crystals, our DFT code and VASP agreed within 0.05 eV on a centre and 1 point on a share nine times in ten, but another choice of orbitals often changes a share by 10 to 60% of itself, and typically moves a centre by 0.1 eV, or by 0.3 for an early metal's d and 0.7 for a metal's p."}, "notes": ["Our DFT code projects the states on free atoms' orbitals, made orthogonal by Löwdin's method, and our own script averages over energy, so counts and shares are approximate.", "A shell's centre is the mean energy of the middle 80% of its filled states, over all its element's atoms, and its marks are the means around their 10% and 90% points. Its count includes its share of the bonds, so a formally empty shell has one too.", "Energies are from the Fermi level, and states are counted down to −12 eV, or −17 for W 5d. A shell may have gaps between its marks, so its centre is a mean and needn't be a level. Weight in a distant band can pull a mark far out, and the centre too.", "Densities of states are of both spins, and are converged to about 5%, except beside narrow peaks and in dips. Those at the Fermi level are averaged over about 0.1 eV, so beside a steep edge they take in its tail.", "The rest of the states lies in shells that aren't named, such as most elements' outer s, or in no orbital, as between the atoms. Most metals' empty p shells aren't projected on, so their neighbours' counts and shares take in part of that weight.", "These states are calculated without spin–orbit coupling, which would split Pt 5d and W 5d."], "values": {"filled_shells": {"W 5d": {"electrons_per_atom": 4.7, "centre_eV": -3.8, "lower_mark_eV": -6.7, "upper_mark_eV": -1.0}, "Rh 4d": {"electrons_per_atom": 8.2, "centre_eV": -3.3, "lower_mark_eV": -6.1, "upper_mark_eV": -0.9}, "Pt 5d": {"electrons_per_atom": 8.8, "centre_eV": -4.44, "lower_mark_eV": -6.7, "upper_mark_eV": -1.6}}, "states_at_the_fermi_level_per_eV_per_atom": 0.98, "mean_states_per_eV_per_atom_in_ranges_from_the_fermi_level": {"−1.5 to 0 eV": 0.69, "−0.3 to 0 eV": 0.76, "0 to 0.3 eV": 0.9, "0 to 1.5 eV": 0.96}, "shares_at_the_fermi_level_percent": {"Rh 4d": 40, "W 5d": 29, "Pt 5d": 22, "the rest": 9}, "states_at_the_fermi_level_per_eV_per_atom_of_its_element": {"W 5d": 1.12, "Rh 4d": 1.05, "Pt 5d": 0.58}}, "structure": {"cell": {"a": 5.486, "b": 4.447, "c": 5.518, "beta": 119.49}, "sites": [["W", "1a", 0, 0, 0], ["W", "1b", 0.3309, 0.5, 0.6811], ["Rh", "1a", 0.004, 0, 0.5106], ["Rh", "1a", 0.4984, 0, 1], ["Rh", "1b", 0.8405, 0.5, 0.6824], ["Pt", "1a", 0.5011, 0, 0.5131], ["Pt", "1b", 0.3295, 0.5, 0.1742], ["Pt", "1b", 0.8371, 0.5, 0.1776]], "relaxed_in": "r²SCAN", "starting_structure": "a calculated one from the Open Quantum Materials Database"}, "ground_state": {"method": "r²SCAN", "program": "our DFT code", "energy_above_hull_meV_per_atom": 37, "magnetic_order": "none"}, "notes_on_the_results": {"notes": ["Within 1.5 eV of the Fermi level the density of states, per eV and atom and averaged over about 0.1 eV, is highest (1.39) at +1.10 eV. Within 1.5 eV of the Fermi level it is lowest (0.51) at −0.70 eV."]}, "run_times": {"this_property": ["Our DFT code, r²SCAN single point with density of states (8 atoms, 8×8×8 k-mesh, 2,940-point k-mesh for the density of states): 86 s on 16 vCPUs (AMD EPYC)."]}}